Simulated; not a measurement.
{"formula": "La3Mg2Al", "space_group": "P4/mmm", "property": "plasma frequency and Fermi velocity", "method": {"name": "r²SCAN", "program": "The DFT code and BoltzTraP2 26.3.1", "known_error": "In our tests on 28 metals, its plasma frequencies missed the measured ones by 13% in the median and were mostly too high, most of all in the magnets Fe and FeSn, at 1.7 and 2.6 times the measured."}, "notes": ["BoltzTraP2 interpolated the bands from 1026 irreducible k-points. The sums over the Fermi surface are at 300 K, without spin–orbit coupling. The plasma frequency is Drude's, unscreened. All electrons are taken to have one mean free path λ, which isn't calculated. Correlations that make electrons heavier are left out.", "These are the figures of the magnetic order that is given, and can change much with that order."], "caution": "The crystal's structure or ground state is in some doubt; see the notes after the results.", "values": {"plasma_frequency_eV": 2.38, "rms_fermi_velocity_1e5_m_per_s": 2.85, "resistivity_times_mean_free_path_1e-16_ohm_m2": 28.0, "lowest_plasma_frequency_eV": 2.11, "highest_plasma_frequency_eV": 2.51, "resistivity_times_mean_free_path_along_best_axis_1e-16_ohm_m2": 24.8, "resistivity_times_mean_free_path_along_worst_axis_1e-16_ohm_m2": 37.6}, "structure": {"cell": {"a": 3.876, "c": 12.092}, "sites": [["La", "1a", 0, 0, 0], ["La", "2g", 0, 0, 0.3486], ["Mg", "2h", 0.5, 0.5, 0.1705], ["Al", "1d", 0.5, 0.5, 0.5]], "relaxed_in": "r²SCAN", "starting_structure": "a calculated one from the Alexandria database"}, "ground_state": {"method": "r²SCAN", "program": "dft", "energy_above_hull_meV_per_atom": 29, "magnetic_order": "antiferromagnetic", "kind_of_order_is_decided_in_this_method": false}, "notes_on_the_results": {"notes": ["The plasma frequency is 2.51 eV in the ab plane and 2.11 along c, with a root mean square of 2.38. On their own k-mesh, these sums have 0.81 states per eV and atom at the Fermi level.", "The resistivity times λ is 24.8 × 10⁻¹⁶ Ω m² in the ab plane and 37.6 along c, with a harmonic mean of 28.0.", "The remaining notes are on the crystal's structure and ground state.", "The magnetic order is undecided, since the lowest states are too close to rank with confidence. DFT often gives a metal weak moments that the real one lacks, so this one's may not be real."]}, "run_times": {"this_property": ["r²SCAN single point with band energies, 10 runs (12 atoms, 242 k-points, spin-polarised): from 30 s (bands at 36 k-points) to 2.2 min (bands at 320 k-points) on 16 vCPUs, summing to 12 min.", "BoltzTraP2, band interpolation and Boltzmann transport, 5 runs (12 atoms): from 4 s (22 bands, 77 irreducible k-points) to 13 s (22 bands, 1,026 irreducible k-points) on 4 vCPUs (AMD EPYC), summing to 34 s.", "Together these used 3.3 vCPU-hours."]}}